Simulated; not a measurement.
{"formula": "TeO2", "space_group": "C2/c", "property": "point defect", "of": {"defect": "Sb on Te's site"}, "method": {"name": "HSE06 supercell at one k-point, with the atoms held where r²SCAN+rVV10 left them after a search in PBEsol, and corrected for its size", "program": "VASP 6.6.1, with our DFT code for the band gap and the permittivities, and pydefect 0.10.1 for the correction", "known_error": "Twenty donors' levels were 0.13 eV from measured ones on average, but the eight deeper than 0.1 eV were 0.3 off and the worst 1.2; it binds localised holes less deeply than our study in r²SCAN, by up to 2 eV in the widest gaps."}, "notes": ["Charges from +1 to −1 were calculated, in a supercell of 48 atoms whose images lie 9.5 Å apart. There, at one mean-value k-point, away from Γ, VASP relaxed eight defect structures with PBEsol, and then, with r²SCAN+rVV10, the best at each charge that the defect held. A relaxation stops, often at its first step in the second functional, once it is predicted to gain under 4 meV more in the first or 8 meV in the second, and that gain is counted. One that runs out of steps may have up to 50 meV left. The size correction (after Kumagai and Oba) uses a static permittivity of 5 to 21 by axis.", "Only the nearest neighbours are listed, so longer bonds may be left out.", "The remaining notes are on the crystal's structure and ground state.", "The gap in r²SCAN+rVV10 is typically 20 to 30% too narrow, by our tests."], "caution": "Some of these results are doubtful; see the notes after them.", "structure": {"cell": {"a": 7.236, "b": 4.925, "c": 5.256, "beta": 101}, "sites": [["Te", "4e", 0, 0.1785, 0.25], ["O", "8f", 0.1559, 0.0791, 0.6155]], "relaxed_in": "r²SCAN+rVV10", "starting_structure": "a calculated one from the Alexandria database"}, "values": {"host_band_gap_eV": 3.77, "stable_charges": [1, -1], "further_charges_may_be_stable": true, "transition_levels": [{"charges": "+1/-1", "above_valence_band_eV": 0.97, "below_conduction_band_eV": 2.8}]}, "ground_state": {"method": "r²SCAN+rVV10", "program": "our DFT code", "energy_above_hull_meV_per_atom": 11, "magnetic_order": "none"}, "notes_on_the_results": {"notes": ["VASP then ran HSE06 on four of the defect's structures and on the perfect cell, with the atoms held. Those are the states that were stable in r²SCAN or might become so, and the hybrid hasn't tested any other charge. The valence-band top is the perfect cell's highest level, moved by r²SCAN's step from its k-point to the true top, and the gap of 3.8 eV is HSE06's by our DFT code. These values leave out spin–orbit coupling, which narrows the ground state's gap by 0.05 eV.", "As the Fermi level rises through the gap, the defect's charge goes from +1 to −1. (+1/−1) lies 0.97 eV above the valence-band top and 2.80 eV below the conduction-band bottom. It takes more than one electron at once, but there the charge 0 lies 0.04 eV higher, so near that a negative U isn't shown.", "Counting from the valence-band top, the study from r²SCAN+rVV10's energies, in the same gap, has (+1/0) unsettled at 0.53 eV; (0/−1) at 1.13 eV. That study's energy at a charge of 0 isn't plain r²SCAN's, whose self-interaction tends to spread a carrier. The trapped hole's energy is taken from its orbital, as calculated in the same structure without that carrier.", "At a charge of −1, it has 4 O at 2.02 to 2.18 Å, where Te had 4 O at 1.92 to 2.09 Å. At a charge of +1, it has 6 O at 1.99 to 2.04 Å, where Te had 4 O at 1.92 to 2.09 Å, and 2 O atoms have moved 0.9 to 1.0 Å towards the defect's site.", "With self-interaction taken out, the study in r²SCAN traps a hole 1.13 eV from the valence-band top, at a charge of 0. Methods can differ by half an eV or more on such a carrier, even on one structure.", "HSE06 often makes so wide a gap too narrow, by a few tenths of an eV or, in the widest, by over 2 eV, so levels may lie further from one edge or both than is given, and one just inside the true gap may be missed.", "The remaining notes are on the crystal's structure and ground state.", "The crystal lies 11 meV per atom above another structure of this formula, a measured one (COD 1530871) in space group P4_32_12, whose strongest bonds, judged by their lengths, form a three-dimensional network."]}, "run_times": {"this_property": ["Our DFT code, r²SCAN single point, 2 runs (6 atoms): 4 s (128 k-points) and 5 s (400 k-points) on 4 vCPUs (AMD EPYC).", "Our DFT code, r²SCAN single point with band energies, 3 runs (6 atoms, 128 k-points): from 5 s (bands at 58 k-points) to 10 s (bands at 180 k-points) on 4 vCPUs (AMD EPYC), summing to 20 s.", "Our DFT code, HSE06 single point with band energies (6 atoms, 75 k-points, bands at 4 k-points): 20 s on 16 vCPUs (AMD EPYC).", "Our DFT code, r²SCAN single point with band energies (6 atoms, 192 k-points, bands at 4 k-points): 8 s on 4 vCPUs (AMD EPYC).", "Our DFT code, r²SCAN DFPT Γ-point phonons, permittivity and Born charges with their ground state (6 atoms, 128 k-points, further k-points of its own for the field's response): 16 s on 16 vCPUs (AMD EPYC).", "pydefect, finite-size charge corrections, 16 runs: 2 to 4 s each on 4 vCPUs, summing to 45 s.", "Its runs, timed or not, include those on the perfect crystal, and the semilocal search for the defect's structures."]}}